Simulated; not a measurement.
{"formula": "Ba4CaCu2O6(CO3)", "space_group": "Amm2", "property": "vacancy", "of": {"defect": "Ca vacancy", "charge": 0}, "method": {"name": "r²SCAN supercell, relaxed in a fixed cell", "program": "dft", "known_error": "In 25 pure metals the vacancy's energy was 0.3 eV from the measured one on average and up to 1.1 eV off, and five vacancies other than O's in compounds with a gap were 0.2 to 1.1 eV too low; no alloy or metallic compound was checked, and of magnetic compounds only two oxides, whose O vacancies were 0.3 and 0.9 eV too high."}, "notes": ["Only the neutral defect was calculated, though in a crystal with a gap a charged one may cost less."], "caution": "Some of these results are doubtful; see the notes after them.", "values": {"formation_energy_with_its_atom_put_in_its_element_eV": null, "element_as": null, "change_of_net_moment_muB": null}, "structure": {"cell": {"a": 8.188, "b": 8.032, "c": 8.271}, "sites": [["Ba", "8f", 0.2333, 0.2479, 0], ["Ca", "2a", 0, 0, 0.254], ["Cu", "2a", 0, 0, 0.7512], ["Cu", "2b", 0.5, 0, 0.2672], ["C", "2b", 0.5, 0, 0.7776], ["O", "2a", 0, 0, 0.5295], ["O", "2a", 0, 0, 0.9748], ["O", "2b", 0.5, 0, 0.9342], ["O", "4c", 0.2812, 0, 0.2641], ["O", "4c", 0.3624, 0, 0.702], ["O", "4d", 0, 0.2253, 0.7513]], "relaxed_in": "r²SCAN", "starting_structure": "a calculated one from the Materials Project"}, "ground_state": {"method": "r²SCAN", "program": "dft", "energy_above_hull_meV_per_atom": 0, "magnetic_order": "none"}, "notes_on_the_results": {"notes": ["Its energy isn't settled. The electrons or holes that it frees crowd the bands of so small a supercell, which can make its energy far too high. In a supercell of 68 atoms that repeats every 11.5 Å, the calculation gave 5.67 eV for the vacancy, against fcc Ca (space group Fm-3m). That is after 1.33 eV was taken off, by an estimate, for electrons or holes that crowd the bands. A lone vacancy's energy in this crystal may be very different, so nothing here counts as a value. A learned potential (PET-OMat) gave DFT its first guess. Four further starting structures for DFT had a new bond between two of the vacancy's anions. Those gave no clearly lower form.", "The remaining notes are on the crystal's structure and ground state.", "At its size, the gap in r²SCAN is typically 20 to 40% too narrow, by our tests, and can be under half the real one."]}, "run_times": {"this_property": ["The learned potential PET-OMat, relaxations of a supercell with a vacancy (67 atoms, 1 defect position): 2.4 min on 16 vCPUs (AMD EPYC).", "r²SCAN relaxation in a fixed cell, 11 runs (2×2×2 k-mesh): from 20 s (68 atoms, 6 steps) to 3.4 min (67 atoms, spin-polarised, 7 steps) on 16 vCPUs, summing to 13 min.", "r²SCAN single point, 12 runs (67 atoms): from 22 s (2×2×2 k-mesh, spin-polarised) to 2.6 min (4×4×4 k-mesh) on 16 vCPUs, summing to 12 min.", "r²SCAN single point, 2 runs: 18 s (17 atoms, 32 k-points) and 36 s (67 atoms, 2×2×2 k-mesh) on 4 vCPUs (Intel Xeon).", "Together these used 7.4 vCPU-hours.", "Its runs, timed or not, include those on the perfect crystal, but not any shared ones behind its element's energy."]}}